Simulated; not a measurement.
{"formula": "ZnAm6Si2S14", "space_group": "P3", "property": "relaxed structure and formation energy", "method": {"name": "r²SCAN", "program": "dft", "known_error": "On compounds of Pa to Cm in our tests, with or without rVV10, it missed over 50 measured formation enthalpies by 0.07 to 0.08 eV per atom and 147 volumes by 2.2% on average."}, "notes": ["DFT took every step of the relaxation. No distortion of lower symmetry was looked for, except any that an order of spins or orbitals brings, so the crystal may be unstable against one.", "The values with spin–orbit coupling rest on a further run, with no atom moved and the spins started along c. All the others leave it out. With Pa to Cm we haven't tested the coupling's effect on the formation energy against measurement, and it can differ much between functionals and between programs.", "The hull is built from a list of measured and predicted phases of these elements, in the same method. Most of those were relaxed by a learned potential and then loosely by DFT, which in a few left the potential's cell as it was.", "In our tests the cohesive energies of Th to Cm missed by up to 1 eV per atom.", "The density takes Am's mass number as 243.", "A label such as Am1 counts that element's sites, in the structure's order.", "Our list of phases has no other structure of this formula, so none was compared.", "Nearly all the compounds of Am from which the hull is built are copies of like elements' compounds, so a missing competing phase is likelier than usual.", "A partly filled 5f shell has several states in r²SCAN, and a calculation can end in one that is up to 0.1 eV per atom above the lowest, with another gap and another ranking of the magnetic orders. In our tests against measurement, r²SCAN bound trivalent americium too weakly, by about 0.8 eV for each Am atom, and tetravalent by 0.4. So it can make americium divalent where it really isn't.", "The moments on americium are the spins alone, without the orbital moment. In trivalent americium, the usual kind, the orbital moment cancels the spin, so americium may really have no moment.", "Americium has no stable isotope, so this crystal is radioactive.", "r²SCAN can give a metal moments that are too large, or that the real one lacks, and can choose the wrong order."], "caution": "Some of these results are doubtful; see the notes after them.", "values": {"formation_energy_eV_per_atom": -1.578, "energy_above_hull_meV_per_atom": 15, "cohesive_energy_eV_per_atom": 4.44, "band_gap_eV": 0.0, "states_at_fermi_level_per_eV_per_atom": 0.43, "unenhanced_sommerfeld_coefficient_mJ_per_K2_per_mol_of_atoms": 1.01, "density_g_per_cm3": 6.74, "volume_Å3_per_atom": 21.74, "magnetic_order": "ferromagnetic", "kind_of_order_is_decided_in_this_method": true, "net_moment_μB_per_formula_unit": 36.0, "formation_energy_with_spin_orbit_eV_per_atom": -1.614, "band_gap_with_spin_orbit_eV": 0.0, "states_at_fermi_level_with_spin_orbit_per_eV_per_atom": 0.69, "dimensions_of_bonding": 3, "is_polar": true, "nearest_neighbours_Å": {"Si–S": 2.08, "Zn–S": 2.52, "Am–S": 2.78}, "neighbours": {"Zn": "6 S (3 at 2.52 and 3 at 2.61 Å) [ZnS₆ octahedron, angles 85 to 96°]", "Am1 and Am2": "8 S at 2.78 to 3.14 Å", "Si1 and Si2": "4 S at 2.08 to 2.13 Å [SiS₄ tetrahedron, angles 106 to 113°]", "S1, S2, S4 and S6": "1 Si at 2.08 to 2.13 Å and 3 Am at 2.84 to 3.04 Å", "S3 and S5": "1 Zn at 2.52 to 2.61 Å and 4 Am at 2.78 to 3.14 Å"}, "shortest_distances_of_other_pairs_Å": {"Zn–Am": 3.45, "Am–Si": 3.64}, "lowest_mixture_of_other_formulas": [{"formula": "Am3S4", "space_group": "I-43d", "share_of_atoms": 0.43, "formation_energy_eV_per_atom": -2.149, "structure_is_by_analogy": true}, {"formula": "SiS2", "space_group": "Ibam", "share_of_atoms": 0.261, "formation_energy_eV_per_atom": -0.759, "structure_is_from": "the Materials Project"}, {"formula": "Am10S19", "space_group": "P4_2/n", "share_of_atoms": 0.223, "formation_energy_eV_per_atom": -1.735, "structure_is_by_analogy": true}, {"formula": "ZnS", "space_group": "F-43m", "share_of_atoms": 0.087, "formation_energy_eV_per_atom": -0.982, "structure_is_from": "the Materials Project"}], "energy_above_that_mixture_meV_per_atom": 15}, "structure": {"cell": {"a": 10.059, "c": 5.705}, "sites": [["Zn", "1a", 0, 0, 0.0134], ["Am", "3d", 0.1213, 0.3543, 0.2633], ["Am", "3d", 0.3551, 0.2311, 0.7619], ["Si", "1b", "1/3", "2/3", 0.68], ["Si", "1c", "2/3", "1/3", 0.1759], ["S", "1b", "1/3", "2/3", 0.0453], ["S", "1c", "2/3", "1/3", 0.5411], ["S", "3d", 0.0853, 0.2441, 0.7867], ["S", "3d", 0.1111, 0.5891, 0.5344], ["S", "3d", 0.2454, 0.1619, 0.267], ["S", "3d", 0.5242, 0.1108, 0.0304]], "relaxed_in": "r²SCAN", "before_relaxation": {"source": "a guess, made by putting other elements into another crystal's structure, with its cell estimated from like compounds, by learned potentials and a fit to DFT's volumes", "space_group": "P3", "cell": {"a": 10.126, "c": 5.696}, "sites": [["Zn", "1a", 0, 0, 0], ["Am", "3d", 0.123, 0.359, 0.2623], ["Am", "3d", 0.3587, 0.2352, 0.7578], ["Si", "1b", "1/3", "2/3", 0.6801], ["Si", "1c", "2/3", "1/3", 0.1766], ["S", "1b", "1/3", "2/3", 0.0452], ["S", "1c", "2/3", "1/3", 0.5419], ["S", "3d", 0.0841, 0.2428, 0.7836], ["S", "3d", 0.1129, 0.5898, 0.5366], ["S", "3d", 0.2419, 0.1596, 0.2657], ["S", "3d", 0.5244, 0.1124, 0.0352]]}}, "notes_on_the_results": {"notes": ["The states at the Fermi level are averaged over about 0.1 eV. Its bands overlap so little that this average may be what gives it most of them, so they and the Sommerfeld coefficient are only rough.", "Through its 6 S, Zn shares faces with 6 Am, and corners with 6 Am. Through its 8 S, each Am shares faces with 1 Zn and 2 Am, edges with 4 Am and 1 Si, and corners with 1 Zn, 6 Am and 2 Si. Through its 4 S, each Si shares edges with 3 Am, and corners with 6 Am.", "The formation energy is relative to hcp Zn, distorted double hcp Am (antiferromagnetic in r²SCAN, unlike the real metal), diamond Si and orthorhombic S₈.", "The relaxed crystal is itself among the listed phases, one built by analogy with a form of La₆ZnSi₂S₁₄.", "Any gap is under 0.05 eV, as the valence and conduction bands touch or nearly do. r²SCAN puts the filled 5f levels of americium too high and the empty ones too low, which can close a gap, and then makes its magnetic order unreliable.", "Spin–orbit coupling's change in the states at the Fermi level is so large that it may come from a sharp peak in the density of states, and is then unreliable."]}, "run_times": {"relaxation_and_ground_state": ["r²SCAN single point (23 atoms, 24 k-points, spin-polarised): 15 min on 4 vCPUs (Intel Xeon).", "r²SCAN single point, 13 runs (spin-polarised): from 90 s (23 atoms, 72 k-points, light settings) to 29 min (46 atoms, 36 k-points, light settings) on 16 vCPUs, summing to 1.7 h.", "r²SCAN relaxation (23 atoms, 112 k-points, spin-polarised, 10 steps): 21 min on 16 vCPUs (Intel Xeon).", "r²SCAN relaxation (46 atoms, 18 k-points, spin-polarised, 6 steps): 22 min on 32 vCPUs (Intel Xeon).", "r²SCAN relaxation, with its SCF unconverged (46 atoms, 18 k-points, spin-polarised): 11 min on 16 vCPUs (Intel Xeon).", "r²SCAN single point with band energies, 3 runs (23 atoms, 225 k-points, spin-polarised): from 4.7 min (bands at 14 k-points) to 6.3 min (bands at 7 k-points) on 16 vCPUs (Intel Xeon), summing to 17 min.", "r²SCAN single point with density of states (23 atoms, 36 k-points, 288-point k-mesh for the density of states, spin-polarised): 4.5 min on 16 vCPUs (Intel Xeon).", "r²SCAN+SOC single point with density of states (23 atoms, 36 k-points, 288-point k-mesh for the density of states): 34 min on 16 vCPUs (Intel Xeon).", "Together these used 63 vCPU-hours."]}}